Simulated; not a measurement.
{"formula": "Ba3HfF10", "space_group": "Cmcm", "property": "Seebeck coefficient against doping and temperature", "of": {"carriers": "electrons"}, "method": {"name": "Boltzmann equation at a constant relaxation time, on r²SCAN's bands with spin–orbit coupling", "program": "The DFT code and BoltzTraP2 26.3.1", "known_error": "In our only tests with gaps over 1 eV in r²SCAN, on three oxides and TiCoSb, whose gaps reach 2.2 eV, it fell short of all 14 measured coefficients, typically by a third. Our checks add no k-points between the lines that a note describes, so a value can occasionally be off by several times what they show, above all where many bands cross near an edge, as in a supercell."}, "notes": ["Each mass is that of one parabolic band with as many electrons and the same conductivity or Seebeck coefficient.", "The values without an axis are for grains of all orientations side by side.", "While one sign of carrier conducts, the coefficient depends on how the relaxation time changes with energy, and not on its length. The second set of values has scattering in proportion to the density of states, which in doped crystals missed measurements by more, nearly always falling short, and sometimes had the wrong sign.", "The highest power factor is sought among the dopings of 10¹⁷ to 10²¹ per cm³ that give the coefficient the carriers' own sign, and leave the Fermi level within 0.5 eV of the gap.", "Doping only moves the Fermi level in the static crystal's bands, which is crude at 10²¹ per cm³. Phonon drag and polarons are left out, and whether the crystal can be so doped or so heated isn't calculated.", "The remaining notes are on the crystal's structure and ground state.", "The gap of a halide in r²SCAN is typically 25 to 35% too narrow, by our tests."], "caution": "Some of these results are doubtful; see the notes after them.", "structure": {"cell": {"a": 10.964, "b": 13.302, "c": 6.084}, "sites": [["Ba", "4c", 0, 0.1117, 0.25], ["Ba", "8g", 0.2133, 0.3884, 0.25], ["Hf", "4c", 0, 0.68, 0.25], ["F", "8e", 0.1387, 0, 0], ["F", "8f", 0, 0.3976, 0.0394], ["F", "8g", 0.1621, 0.5961, 0.25], ["F", "16h", 0.1165, 0.2315, 0.5412]], "relaxed_in": "r²SCAN", "starting_structure": "a guess, made by putting other elements into another crystal's structure, and relaxing or resizing it with learned potentials"}, "values": {"net_doping_per_cm3": [1e+18, 1e+19, 1e+20, 1e+21], "seebeck_coefficient_microvolt_per_K": {"300 K": [-687, -489, -292, -104], "600 K": [-739, -540, -342, -140], "900 K": [-756, -558, -359, -153]}, "seebeck_coefficient_with_scattering_by_density_of_states_microvolt_per_K": {"300 K": [-647, -449, -254, -81], "600 K": [-715, -517, -318, -118], "900 K": [-739, -541, -342, -137]}, "seebeck_coefficient_by_axis_microvolt_per_K": {"a": {"300 K": [-650, -452, -253, -55], "600 K": [-708, -509, -310, -108], "900 K": [-734, -536, -337, -133]}, "b": {"300 K": [-712, -514, -317, -130], "600 K": [-761, -562, -364, -162], "900 K": [-772, -574, -375, -169]}, "c": {"300 K": [-701, -503, -306, -114], "600 K": [-744, -546, -347, -143], "900 K": [-758, -560, -361, -155]}}, "conductivity_over_relaxation_time_1e18_per_ohm_m_s": {"300 K": [0.0039, 0.039, 0.37, 2.8], "600 K": [0.0022, 0.022, 0.21, 1.8], "900 K": [0.0014, 0.014, 0.14, 1.2]}, "conductivity_over_relaxation_time_by_axis_1e18_per_ohm_m_s": {"a": {"300 K": [0.0035, 0.035, 0.32, 1.8], "600 K": [0.0015, 0.015, 0.14, 1.0], "900 K": [0.00085, 0.0085, 0.083, 0.65]}, "b": {"300 K": [0.0015, 0.015, 0.15, 1.2], "600 K": [0.001, 0.01, 0.1, 0.9], "900 K": [0.00073, 0.0073, 0.073, 0.65]}, "c": {"300 K": [0.0067, 0.066, 0.65, 5.3], "600 K": [0.0041, 0.041, 0.4, 3.4], "900 K": [0.0027, 0.027, 0.27, 2.3]}}, "fermi_level_above_the_conduction_band_bottom_eV": {"300 K": [-0.16, -0.1, -0.04, 0.04], "600 K": [-0.37, -0.25, -0.13, 0.0], "900 K": [-0.59, -0.42, -0.24, -0.04]}, "conductivity_mass_in_electron_masses": {"300 K": [7.3, 7.3, 7.6, 10], "600 K": [13, 13, 13, 16], "900 K": [20, 20, 20, 24]}, "seebeck_mass_in_electron_masses": {"300 K": [4.5, 4.5, 4.4, 3.8], "600 K": [3.3, 3.3, 3.3, 2.8], "900 K": [2.5, 2.5, 2.5, 2.1]}, "highest_power_factor_over_relaxation_time_1e10_W_per_m_K2_s": {"300 K": 4.2, "600 K": 4.0, "900 K": 3.1}, "doping_at_that_power_factor_per_cm3": {"300 K": 4e+20, "600 K": 5e+20, "900 K": 6e+20}, "seebeck_coefficient_at_that_power_factor_microvolt_per_K": {"300 K": -183, "600 K": -198, "900 K": -203}, "gap_of_these_bands_eV": 7.4}, "ground_state": {"method": "r²SCAN", "program": "dft", "energy_above_hull_meV_per_atom": 4, "magnetic_order": "none"}, "notes_on_the_results": {"notes": ["The electrons are so heavy that they may hop rather than move in bands, which the calculation assumes.", "The bands have a gap of 7.40 eV, against a gap of 7.41 eV without spin–orbit coupling.", "Within 0.3 eV of their bottom, the conduction bands have minima at Γ (one valley), at Γ (one valley, 0.09 eV higher) and at the zone-boundary point k = (0, 1, 0.5) (one valley, 0.15 eV higher). Here k is in the reciprocal axes of the conventional cell. Valleys with a barrier of under 15 meV between them count as one. Where two bands cross, the interpolation can make the crossing look like a valley.", "The sums count the calculated bands' states within 1.2 eV of the band edges, with BoltzTraP2's limit on the Fermi function's argument (fd._FD_XMAX) set to 60. For the second set, our script finds the mean squared velocity at each energy in bins of 0.005 meV, on up to eight randomly shifted k-meshes.", "BoltzTraP2 interpolated the bands from 418 k-points that symmetry leaves distinct, and misses further points near the edges by about 1 meV. The crystal's lattice planes lie up to 8.5 Å apart, so each k-point near a band edge was put on a line of 16 across the zone, at right angles to those planes. As a check, the sums were repeated with lines of half as many, with other random shifts. That changes the given tables of Seebeck coefficients and conductivities by 2% or less, with a coefficient's size taken as at least 86 μV/K and at most 500."]}, "run_times": {"this_property": ["r²SCAN+SOC single point with band energies, 2 runs (28 atoms, 24 k-points): 47 s (bands at 24 k-points) and 55 s (bands at 28 k-points) on 16 vCPUs (Intel Xeon).", "r²SCAN+SOC single point with band energies, 3 runs (28 atoms, 24 k-points, bands at 132 k-points): 95 s to 4.1 min each on 16 vCPUs (Intel Xeon), summing to 8.1 min.", "BoltzTraP2, band interpolation and Boltzmann transport, 2 runs (28 atoms, 36 bands): 24 s (418 irreducible k-points) and 27 s (210 irreducible k-points) on 4 vCPUs (AMD EPYC).", "BoltzTraP2, band interpolation and search for valleys (28 atoms, 36 bands, 28 irreducible k-points): 2 s on 4 vCPUs (AMD EPYC).", "Together these used 2.7 vCPU-hours."]}}